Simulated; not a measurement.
{"formula": "Sr3PdCu3", "space_group": "C2/m", "property": "electric field gradients and quadrupole couplings", "method": {"name": "r²SCAN", "program": "our DFT code", "known_error": "In our tests on 74 crystals, 83 quadrupole couplings of various elements lay typically 10% from the measured ones, and within 25% four times in five, though small ones can be far off."}, "notes": ["The gradients are for atoms at rest. Vzz is the tensor's principal value of largest size. A coupling is the size of eQVzz/h, for the isotope's tabulated quadrupole moment Q (Stone, IAEA, INDC(NDS)-0833, 2021). A site's number counts its element's sites in the structure's order.", "The gradient at Pd is what is left of large parts that cancel. In our repeats of gradients over 0.3 × 10²¹ V/m² that passed our other checks, our DFT code's and VASP's sizes differed by over a quarter at 3 of 36 sites of Pd and 12 of 55 of Pt."], "caution": "Some of these results are doubtful; see the notes after them.", "structure": {"cell": {"a": 11.254, "b": 4.378, "c": 15.414, "beta": 108.52}, "sites": [["Sr", "4i", 0.0424, 0, 0.2692], ["Sr", "4i", 0.1746, 0, 0.5773], ["Sr", "4i", 0.3182, 0, 0.9052], ["Pd", "4i", 0.4046, 0, 0.1274], ["Cu", "4i", 0.0484, 0, 0.9413], ["Cu", "4i", 0.3461, 0, 0.2742], ["Cu", "4i", 0.4816, 0, 0.576]], "relaxed_in": "r²SCAN", "starting_structure": "a calculated one from the Alexandria database"}, "values": {"sites": {"Sr1": {"Vzz_1e21_V_per_m2": 2.67, "asymmetry": 0.18, "isotope": "87Sr", "quadrupole_coupling_size_MHz": 19.7, "highest_NQR_line_MHz": 3.27}, "Sr2": {"Vzz_1e21_V_per_m2": -2.47, "asymmetry": 0.4, "isotope": "87Sr", "quadrupole_coupling_size_MHz": 18.2, "highest_NQR_line_MHz": 2.99}, "Sr3": {"Vzz_1e21_V_per_m2": -4.29, "asymmetry": 0.4, "isotope": "87Sr", "quadrupole_coupling_size_MHz": 31.6, "highest_NQR_line_MHz": 5.2}, "Pd": {"Vzz_1e21_V_per_m2": 5.92, "asymmetry": 0.22, "isotope": "105Pd", "quadrupole_coupling_size_MHz": 94.4, "highest_NQR_line_MHz": 28.1}, "Cu1": {"Vzz_1e21_V_per_m2": 5.33, "asymmetry": 0.27, "Vzz_axis": "at 89° to its shortest bond (to Cu)", "isotope": "63Cu", "quadrupole_coupling_size_MHz": 28.4, "highest_NQR_line_MHz": 14.4}, "Cu2": {"Vzz_1e21_V_per_m2": -3.98, "asymmetry": 0.71, "Vzz_axis": "at 40° to its shortest bond (to Cu)", "isotope": "63Cu", "quadrupole_coupling_size_MHz": 21.2, "highest_NQR_line_MHz": 11.4}, "Cu3": {"Vzz_1e21_V_per_m2": -3.45, "asymmetry": 0.88, "Vzz_axis": "at 24° to its shortest bond (to Cu)", "isotope": "63Cu", "quadrupole_coupling_size_MHz": 18.3, "highest_NQR_line_MHz": 10.3}}}, "ground_state": {"method": "r²SCAN", "program": "our DFT code", "energy_above_hull_meV_per_atom": 51, "magnetic_order": "none"}, "notes_on_the_results": {"notes": ["By Löwdin's projections, Cu1's d orbitals hold 9.79 electrons, and dxy + dx²−y² − (dxz + dyz)/2 − dz² is −0.02, with z along the axis of Vzz; Cu2's d orbitals hold 9.79 electrons, and dxy + dx²−y² − (dxz + dyz)/2 − dz² is +0.01, with z along the axis of Vzz; Cu3's d orbitals hold 9.79 electrons, and dxy + dx²−y² − (dxz + dyz)/2 − dz² is 0.00, with z along the axis of Vzz. These counts move charge from anions to cations, so they compare only between sites with like neighbours, and to about 0.03 electron. A positive imbalance makes Vzz more positive, but uneven p orbitals, which aren't counted, often outweigh it.", "At Sr1, Sr2, Sr3 and Pd, a coarser mesh of k-points may change the gradient by up to a quarter, or by 0.04 × 10²¹ V/m² where it is small.", "Where the asymmetry is near 1, Vzz's sign and axis say little."]}, "run_times": {"this_property": ["Our DFT code, r²SCAN single point with electric field gradients, 2 runs (14 atoms): 27 s (288 k-points) and 48 s (576 k-points) on 16 vCPUs (AMD EPYC).", "Our DFT code, r²SCAN single point (14 atoms, 288 k-points): 57 s on 16 vCPUs (Intel Xeon).", "Together these used 35 vCPU-minutes."]}}